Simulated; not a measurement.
{"formula": "BaWTeO5F2", "space_group": "P2_1/c", "property": "point defect", "of": {"defect": "W on Te's site"}, "method": {"name": "HSE06 supercell at one k-point, with the atoms held where r²SCAN left them after a search in PBEsol, and corrected for its size", "program": "VASP 6.6.1, with our DFT code for the band gap and the permittivities, and pydefect 0.10.1 for the correction"}, "notes": ["Charges from +2 to −4 were calculated, in a supercell of 80 atoms whose images lie 11.0 Å apart. There, at one mean-value k-point, away from Γ, VASP relaxed 28 defect structures with PBEsol, and then, with r²SCAN, the best at each charge that the defect held. A relaxation stops, often at its first step in the second functional, once it is predicted to gain under 4 meV more in the first or 8 meV in the second, and that gain is counted. One that runs out of steps may have up to 50 meV left. The size correction (after Kumagai and Oba) uses a static permittivity of 8 to 27 by axis.", "The remaining notes are on the crystal's structure and ground state.", "In a wide-gap oxide of Ti, V, Nb, Ta, Mo or W, the gap in r²SCAN is typically 0 to 15% below the measured edge of absorption, by our tests."], "caution": "Some of these results are doubtful; see the notes after them.", "values": {"stable_charges": null, "transition_levels": null}, "structure": {"cell": {"a": 5.488, "b": 9.968, "c": 12.33, "beta": 115.14}, "sites": [["Ba", "4e", 0.0793, 0.044, 0.3378], ["W", "4e", 0.3875, 0.2349, 0.641], ["Te", "4e", 0.4287, 0.6114, 0.5714], ["O", "4e", 0.2657, 0.736, 0.7684], ["O", "4e", 0.2885, 0.0984, 0.15], ["O", "4e", 0.2925, 0.1617, 0.7588], ["O", "4e", 0.2897, 0.5147, 0.408], ["O", "4e", 0.4083, 0.2495, 0.9852], ["F", "4e", 0.0002, 0.6715, 0.9718], ["F", "4e", 0.4163, 0.0309, 0.5999]], "relaxed_in": "r²SCAN", "starting_structure": "a measured one from the Crystallography Open Database"}, "ground_state": {"method": "r²SCAN", "program": "our DFT code", "energy_above_hull_meV_per_atom": 0, "magnetic_order": "none"}, "notes_on_the_results": {"notes": ["VASP then ran HSE06 on six of the defect's structures and on the perfect cell, with the atoms held. Those are the states that were stable in r²SCAN or might become so, with any other spin that lay lowest in PBEsol but that neither of the two could hold, and the hybrid hasn't tested any other charge. The valence-band top is the perfect cell's highest level, moved by r²SCAN's step from its k-point to the true top, and the gap of 4.5 eV is HSE06's by our DFT code. These values leave out spin–orbit coupling, which narrows the ground state's gap by 0.05 eV.", "Its levels in HSE06 aren't settled, since not every run finished soundly.", "Counting from the valence-band top, the study from r²SCAN's energies, in the same gap, has (+2/+1) at 3.10 eV; (+1/0) at 3.46 eV; (0/−1) at 3.70 eV; (−1/−3) at 4.24 eV. Not all of that study's levels are settled.", "These further numbers aren't settled. By HSE06's own states, at +2, +1, 0, −1 and −3, (+2/+1) lies 1.50 eV below the conduction-band bottom, (+1/−1) lies 0.85 eV below the conduction-band bottom and (−1/−3) lies 0.46 eV below the conduction-band bottom."], "on_the_method": {"known_error": "This sort of defect wasn't checked systematically, but donors' levels deeper than 0.1 eV were 0.3 eV from measured ones on average, and anion vacancies' 0.5 eV."}}, "run_times": {"this_property": ["Our DFT code, r²SCAN single point (40 atoms, 16 k-points): 24 s on 4 vCPUs (AMD EPYC).", "Our DFT code, HSE06 single point with band energies (40 atoms, 8 k-points, bands at 1 k-point): 5.1 min on 16 vCPUs (AMD EPYC).", "Our DFT code, r²SCAN single point with band energies (40 atoms, 45 k-points, bands at 4 k-points): 18 s on 16 vCPUs (AMD EPYC).", "Our DFT code, r²SCAN DFPT Γ-point phonons, permittivity and Born charges with their ground state (40 atoms, 16 k-points, further k-points of its own for the field's response): 2.2 min on 16 vCPUs (AMD EPYC).", "pydefect, finite-size charge corrections, 31 runs: 2 to 4 s each on 4 vCPUs, summing to 81 s.", "Its runs, timed or not, include those on the perfect crystal, and the semilocal search for the defect's structures."]}}